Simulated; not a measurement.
{"formula": "CaN2F2", "space_group": "C2/m", "property": "electric field gradients and quadrupole couplings", "method": {"name": "r²SCAN+rVV10", "program": "dft", "known_error": "In our tests on 74 crystals, 83 quadrupole couplings of various elements lay typically 10% from the measured ones, and within 25% four times in five, though small ones can be far off."}, "notes": ["The gradients are for atoms at rest. Vzz is the tensor's principal value of largest size. A coupling is the size of eQVzz/h, for the isotope's tabulated quadrupole moment Q (Stone, IAEA, INDC(NDS)-0833, 2021).", "The remaining notes are on the crystal's structure and ground state.", "The gap in r²SCAN+rVV10 is typically 20 to 30% too narrow, by our tests."], "values": {"sites": {"Ca": {"Vzz_1e21_V_per_m2": 5.15, "asymmetry": 0.01, "isotope": "43Ca", "quadrupole_coupling_size_MHz": 5.08, "highest_NQR_line_MHz": 1.09}, "N": {"Vzz_1e21_V_per_m2": -11.5, "asymmetry": 0.02, "Vzz_axis": "towards a neighbouring N", "isotope": "14N", "quadrupole_coupling_size_MHz": 5.68, "highest_NQR_line_MHz": 4.28}, "F": {"Vzz_1e21_V_per_m2": -1.42, "asymmetry": 0.05}}}, "structure": {"cell": {"a": 6.192, "b": 3.591, "c": 7.591, "beta": 99.43}, "sites": [["Ca", "2a", 0, 0, 0], ["N", "4i", 0.4417, 0, 0.4375], ["F", "4i", 0.3088, 0, 0.8754]], "relaxed_in": "r²SCAN+rVV10", "starting_structure": "a calculated one from the Alexandria database"}, "ground_state": {"method": "r²SCAN+rVV10", "program": "dft", "energy_above_hull_meV_per_atom": 123, "magnetic_order": "none"}, "notes_on_the_results": {"notes": ["By Löwdin's projections, N's p orbital along the axis of Vzz holds 1.35 electrons, and the two across it 0.99 each on average. These counts move charge from anions to cations, so they compare only between sites with like neighbours, and to about 0.03 electron. In our tests such counts followed large changes of a gradient, but not always those of about 10%."]}, "run_times": {"this_property": ["r²SCAN+rVV10 single point with electric field gradients (5 atoms, 484 k-points): 9 s on 4 vCPUs (AMD EPYC).", "r²SCAN+rVV10 single point (5 atoms, 484 k-points): 11 s on 4 vCPUs (AMD EPYC).", "Together these used 80 vCPU-seconds."]}}